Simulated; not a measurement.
{"formula": "LiGaSiO4", "space_group": "Pna2_1", "property": "Raman spectrum", "method": {"name": "harmonic modes at Γ, from force constants, Born charges and Raman tensors by perturbation theory in r²SCAN, with Placzek's formula for a powder's areas at 532 nm and 300 K, off resonance", "program": "The DFT code, with our own scripts for the modes, their symmetries and their areas", "known_error": "In our tests on 40 insulators, half of 110 measured Raman lines were met within 1.4%, and nine in ten within 7%; the line of largest area was the one that is measured strongest in 8 of 10 crystals (whose spectra we took from memory), and no efficiency was set against a measured one."}, "notes": ["Strongest means of largest area. Widths aren't calculated, and a narrow line may stand taller.", "Only a few kinds of bond are examined in naming a mode's motion, so it may also stretch others.", "Stability away from Γ wasn't calculated.", "The remaining notes are on the crystal's structure and ground state.", "The gap in r²SCAN is typically 20 to 30% too narrow, by our tests."], "structure": {"cell": {"a": 10.106, "b": 6.632, "c": 4.965}, "sites": [["Li", "4a", 0.1486, 0.0096, 0], ["Ga", "4a", 0.1702, 0.5103, 0.0036], ["Si", "4a", 0.0925, 0.2701, 0.5047], ["O", "4a", 0.0651, 0.7333, 0.9389], ["O", "4a", 0.1194, 0.2796, 0.8285], ["O", "4a", 0.1592, 0.0627, 0.3914], ["O", "4a", 0.1682, 0.4613, 0.3678]], "relaxed_in": "r²SCAN", "starting_structure": "a calculated one from the Materials Cloud three-dimensional crystals database, as copied in the data set Massive Atomic Diversity"}, "values": {"lines_allowed_by_symmetry": 81, "strongest_line_cm-1": 542, "strongest_line_percent_of_area": 17, "strongest_line_efficiency_1e-9_per_cm_per_sr": 22, "total_efficiency_1e-9_per_cm_per_sr": 120, "lines": [{"frequency_cm-1": 77, "symmetry": "B2", "area_percent_of_strongest": 9, "kinetic_energy_and_motion": "Ga 48%, O 34%"}, {"frequency_cm-1": 105, "symmetry": "A2", "area_percent_of_strongest": "<1", "kinetic_energy_and_motion": "Ga 54%, O 33%"}, {"frequency_cm-1": 105, "symmetry": "A1", "area_percent_of_strongest": 23, "kinetic_energy_and_motion": "Ga 63%, O 33%"}, {"frequency_cm-1": 124, "symmetry": "B1", "area_percent_of_strongest": "<1", "kinetic_energy_and_motion": "Ga 45%, O 35%"}, {"frequency_cm-1": 136, "symmetry": "A1", "area_percent_of_strongest": 23, "kinetic_energy_and_motion": "Ga 51%, O 28%, Si 17%"}, {"frequency_cm-1": 143, "symmetry": "A2", "area_percent_of_strongest": "<1", "kinetic_energy_and_motion": "Ga 64%, O 26%"}, {"frequency_cm-1": 146, "symmetry": "B1", "area_percent_of_strongest": "<1", "kinetic_energy_and_motion": "Ga 60%, O 29%"}, {"frequency_cm-1": 167, "symmetry": "A2", "area_percent_of_strongest": 8, "kinetic_energy_and_motion": "O 74%, Si 19%; shifts SiO₄ groups"}, {"frequency_cm-1": 173, "symmetry": "A1", "area_percent_of_strongest": 14, "kinetic_energy_and_motion": "O 60%, Si 22%"}, {"frequency_cm-1": 176, "symmetry": "A2", "area_percent_of_strongest": 6, "kinetic_energy_and_motion": "O 67%, Ga 18%"}, {"frequency_cm-1": 178, "symmetry": "B1", "area_percent_of_strongest": "<1", "kinetic_energy_and_motion": "O 91%; turns SiO₄ groups"}, {"frequency_cm-1": 183, "symmetry": "B2", "area_percent_of_strongest": 1, "kinetic_energy_and_motion": "O 50%, Ga 46%"}, {"frequency_cm-1": 187, "symmetry": "B2", "area_percent_of_strongest": 2, "kinetic_energy_and_motion": "O 72%, Ga 21%; turns SiO₄ groups"}, {"frequency_cm-1": 212, "symmetry": "B1", "area_percent_of_strongest": "<1", "kinetic_energy_and_motion": "O 76%"}, {"frequency_cm-1": 215, "symmetry": "A1", "area_percent_of_strongest": 19, "kinetic_energy_and_motion": "O 91%; turns SiO₄ groups"}, {"frequency_cm-1": 224, "symmetry": "B2", "area_percent_of_strongest": 3, "kinetic_energy_and_motion": "O 62%, Ga 24%"}, {"frequency_cm-1": 225, "symmetry": "A1", "area_percent_of_strongest": 15, "kinetic_energy_and_motion": "O 66%, Ga 22%"}, {"frequency_cm-1": 228, "symmetry": "A2", "area_percent_of_strongest": 5, "kinetic_energy_and_motion": "O 55%, Ga 39%"}, {"frequency_cm-1": 230, "symmetry": "B1", "area_percent_of_strongest": 3, "kinetic_energy_and_motion": "O 49%, Ga 37%"}, {"frequency_cm-1": 237, "symmetry": "A2", "area_percent_of_strongest": "<1", "kinetic_energy_and_motion": "O 67%, Ga 23%"}, {"frequency_cm-1": 267, "symmetry": "B2", "area_percent_of_strongest": 1, "kinetic_energy_and_motion": "O 56%, Ga 20%, Si 16%"}, {"frequency_cm-1": 273, "symmetry": "A2", "area_percent_of_strongest": "<1", "kinetic_energy_and_motion": "O 35%, Ga 26%, Si 23%"}, {"frequency_cm-1": 275, "symmetry": "B1", "area_percent_of_strongest": "<1", "kinetic_energy_and_motion": "O 37%, Ga 26%, Li 19%"}, {"frequency_cm-1": 298, "symmetry": "A1", "area_percent_of_strongest": 4, "kinetic_energy_and_motion": "O 45%, Ga 38%"}, {"frequency_cm-1": 310, "symmetry": "B2", "area_percent_of_strongest": 4, "kinetic_energy_and_motion": "O 48%, Ga 28%, Si 19%"}, {"frequency_cm-1": 331, "symmetry": "A2", "area_percent_of_strongest": "<1", "kinetic_energy_and_motion": "Li 52%, O 40%"}, {"frequency_cm-1": 335, "symmetry": "A1", "area_percent_of_strongest": 3, "kinetic_energy_and_motion": "O 84%; bends SiO₄ groups"}, {"frequency_cm-1": 337, "symmetry": "B2", "area_percent_of_strongest": "<1", "kinetic_energy_and_motion": "O 46%, Li 38%"}, {"frequency_cm-1": 351, "symmetry": "B1", "area_percent_of_strongest": "<1", "kinetic_energy_and_motion": "O 65%, Li 34%; bends SiO₄ groups"}, {"frequency_cm-1": 366, "symmetry": "A1", "area_percent_of_strongest": 24, "kinetic_energy_and_motion": "Li 78%, O 17%"}, {"frequency_cm-1": 369, "symmetry": "A2", "area_percent_of_strongest": "<1", "kinetic_energy_and_motion": "O 54%, Li 39%; bends SiO₄ groups"}, {"frequency_cm-1": 376, "symmetry": "A1", "area_percent_of_strongest": 9, "kinetic_energy_and_motion": "Li 58%, O 24%"}, {"frequency_cm-1": 383, "symmetry": "B2", "area_percent_of_strongest": "<1", "kinetic_energy_and_motion": "Li 51%, O 40%"}, {"frequency_cm-1": 383, "symmetry": "B1", "area_percent_of_strongest": "<1", "kinetic_energy_and_motion": "Li 47%, O 45%"}, {"frequency_cm-1": 384, "symmetry": "B1", "area_percent_of_strongest": "<1", "kinetic_energy_and_motion": "Li 73%, O 23%"}, {"frequency_cm-1": 384, "symmetry": "A2", "area_percent_of_strongest": "<1", "kinetic_energy_and_motion": "O 49%, Li 29%, Si 18%"}, {"frequency_cm-1": 387, "symmetry": "B2", "area_percent_of_strongest": "<1", "kinetic_energy_and_motion": "Li 66%, O 26%"}, {"frequency_cm-1": 400, "symmetry": "A1", "area_percent_of_strongest": 3, "kinetic_energy_and_motion": "Li 82%"}, {"frequency_cm-1": 406, "symmetry": "B2", "area_percent_of_strongest": 2, "kinetic_energy_and_motion": "Li 88%"}, {"frequency_cm-1": 412, "symmetry": "A2", "area_percent_of_strongest": "<1", "kinetic_energy_and_motion": "Li 75%, O 22%"}, {"frequency_cm-1": 425, "symmetry": "B1", "area_percent_of_strongest": 18, "kinetic_energy_and_motion": "Li 56%, O 24%"}, {"frequency_cm-1": 425, "symmetry": "A1", "area_percent_of_strongest": 52, "kinetic_energy_and_motion": "O 49%, Li 35%"}, {"frequency_cm-1": 429, "symmetry": "A2", "area_percent_of_strongest": "<1", "kinetic_energy_and_motion": "Li 53%, O 28%"}, {"frequency_cm-1": 434, "symmetry": "B2", "area_percent_of_strongest": 12, "kinetic_energy_and_motion": "O 60%, Si 16%"}, {"frequency_cm-1": 443, "symmetry": "B1", "area_percent_of_strongest": 8, "kinetic_energy_and_motion": "O 52%, Li 27%"}, {"frequency_cm-1": 474, "symmetry": "B2", "area_percent_of_strongest": 3, "kinetic_energy_and_motion": "O 63%, Si 19%, Li 16%; bends SiO₄ groups"}, {"frequency_cm-1": 487, "symmetry": "B1", "area_percent_of_strongest": 7, "kinetic_energy_and_motion": "O 54%, Si 23%, Li 16%; bends SiO₄ groups"}, {"frequency_cm-1": 488, "symmetry": "A1", "area_percent_of_strongest": 39, "kinetic_energy_and_motion": "O 71%, Si 20%; bends SiO₄ groups"}, {"frequency_cm-1": 501, "symmetry": "A2", "area_percent_of_strongest": "<1", "kinetic_energy_and_motion": "O 63%, Si 25%; bends SiO₄ groups"}, {"frequency_cm-1": 517, "symmetry": "B2", "area_percent_of_strongest": 2, "kinetic_energy_and_motion": "O 89%; bends SiO₄ groups"}, {"frequency_cm-1": 520, "symmetry": "B1", "area_percent_of_strongest": "<1", "kinetic_energy_and_motion": "O 83%; bends SiO₄ groups"}, {"frequency_cm-1": 532, "symmetry": "A2", "area_percent_of_strongest": "<1", "kinetic_energy_and_motion": "O 77%"}, {"frequency_cm-1": 534, "symmetry": "A1", "area_percent_of_strongest": 6, "kinetic_energy_and_motion": "O 65%, Ga 24%; stretches Ga–O"}, {"frequency_cm-1": 535, "symmetry": "B2", "area_percent_of_strongest": 11, "kinetic_energy_and_motion": "O 78%; turns SiO₄ groups"}, {"frequency_cm-1": 542, "symmetry": "A1", "area_percent_of_strongest": 100, "kinetic_energy_and_motion": "O 89%; bends SiO₄ groups"}, {"frequency_cm-1": 543, "symmetry": "B1", "area_percent_of_strongest": 31, "kinetic_energy_and_motion": "O 67%, Ga 22%; stretches Ga–O"}, {"frequency_cm-1": 547, "symmetry": "A2", "area_percent_of_strongest": 1, "kinetic_energy_and_motion": "O 80%; stretches Ga–O"}, {"frequency_cm-1": 616, "symmetry": "A1", "area_percent_of_strongest": 3, "kinetic_energy_and_motion": "O 70%, Si 20%; bends SiO₄ groups"}, {"frequency_cm-1": 621, "symmetry": "B2", "area_percent_of_strongest": 3, "kinetic_energy_and_motion": "O 71%, Si 19%; bends SiO₄ groups"}, {"frequency_cm-1": 628, "symmetry": "B1", "area_percent_of_strongest": 3, "kinetic_energy_and_motion": "O 73%, Si 21%; bends SiO₄ groups"}, {"frequency_cm-1": 630, "symmetry": "A2", "area_percent_of_strongest": 3, "kinetic_energy_and_motion": "O 72%, Si 15%; bends SiO₄ groups"}, {"frequency_cm-1": 643, "symmetry": "B1", "area_percent_of_strongest": 2, "kinetic_energy_and_motion": "O 76%, Si 15%; bends SiO₄ groups"}, {"frequency_cm-1": 652, "symmetry": "B2", "area_percent_of_strongest": 8, "kinetic_energy_and_motion": "O 74%, Si 18%; bends SiO₄ groups"}, {"frequency_cm-1": 666, "symmetry": "A1", "area_percent_of_strongest": 28, "kinetic_energy_and_motion": "O 72%, Si 18%; bends SiO₄ groups"}, {"frequency_cm-1": 686, "symmetry": "A2", "area_percent_of_strongest": 4, "kinetic_energy_and_motion": "O 77%; bends SiO₄ groups"}, {"frequency_cm-1": 893, "symmetry": "B2", "area_percent_of_strongest": "<1", "kinetic_energy_and_motion": "O 94%; stretches Si–O"}, {"frequency_cm-1": 894, "symmetry": "B1", "area_percent_of_strongest": "<1", "kinetic_energy_and_motion": "O 95%; stretches Si–O symmetrically"}, {"frequency_cm-1": 897, "symmetry": "A1", "area_percent_of_strongest": 20, "kinetic_energy_and_motion": "O 99%; stretches Si–O symmetrically"}, {"frequency_cm-1": 900, "symmetry": "A2", "area_percent_of_strongest": "<1", "kinetic_energy_and_motion": "O 90%; stretches Si–O"}, {"frequency_cm-1": 908, "symmetry": "A1", "area_percent_of_strongest": 5, "kinetic_energy_and_motion": "O 62%, Si 38%; stretches Si–O antisymmetrically"}, {"frequency_cm-1": 910, "symmetry": "B2", "area_percent_of_strongest": 2, "kinetic_energy_and_motion": "O 66%, Si 33%; stretches Si–O antisymmetrically"}, {"frequency_cm-1": 920, "symmetry": "B2", "area_percent_of_strongest": 1, "kinetic_energy_and_motion": "O 64%, Si 35%; stretches Si–O antisymmetrically"}, {"frequency_cm-1": 922, "symmetry": "A1", "area_percent_of_strongest": 2, "kinetic_energy_and_motion": "O 63%, Si 37%; stretches Si–O antisymmetrically"}, {"frequency_cm-1": 926, "symmetry": "B1", "area_percent_of_strongest": "<1", "kinetic_energy_and_motion": "O 60%, Si 39%; stretches Si–O antisymmetrically"}, {"frequency_cm-1": 931, "symmetry": "A2", "area_percent_of_strongest": 2, "kinetic_energy_and_motion": "O 70%, Si 29%; stretches Si–O antisymmetrically"}, {"frequency_cm-1": 935, "symmetry": "B1", "area_percent_of_strongest": 1, "kinetic_energy_and_motion": "O 62%, Si 37%; stretches Si–O antisymmetrically"}, {"frequency_cm-1": 936, "symmetry": "A1", "area_percent_of_strongest": 8, "kinetic_energy_and_motion": "O 62%, Si 38%; stretches Si–O antisymmetrically"}, {"frequency_cm-1": 945, "symmetry": "A2", "area_percent_of_strongest": "<1", "kinetic_energy_and_motion": "O 59%, Si 41%; stretches Si–O antisymmetrically"}, {"frequency_cm-1": 986, "symmetry": "A2", "area_percent_of_strongest": 3, "kinetic_energy_and_motion": "O 62%, Si 38%; stretches Si–O antisymmetrically"}, {"frequency_cm-1": 994, "symmetry": "B1", "area_percent_of_strongest": "<1", "kinetic_energy_and_motion": "O 64%, Si 36%; stretches Si–O antisymmetrically"}, {"frequency_cm-1": 1056, "symmetry": "B2", "area_percent_of_strongest": "<1", "kinetic_energy_and_motion": "O 59%, Si 41%; stretches Si–O antisymmetrically"}], "optical_modes_by_where_symmetry_allows_them": {"Raman": "21A2", "Raman and infrared": "20A1 + 20B1 + 20B2"}, "mean_electronic_permittivity": 2.64}, "ground_state": {"method": "r²SCAN", "program": "dft", "energy_above_hull_meV_per_atom": 25, "magnetic_order": "none"}, "notes_on_the_results": {"notes": ["A spectrum might not resolve the strongest and the line at 543.1 cm⁻¹. As one line, they would have an efficiency of 28.6 × 10⁻⁹ per cm and steradian, but only vibrations that symmetry makes equal count as one line here.", "In the vibration at 542 cm⁻¹, with the largest move of an atom taken as 0.1 Å, the first-order changes of length include 0.00 to +0.02 Å for Si–O (1.63 Å long), +0.01 to +0.07 Å for Ga–O (1.83 to 1.85 Å long) and −0.11 to +0.02 Å for Li–O (1.98 to 2.04 Å long, and changing most at 1.99).", "For the three strongest lines, the sites with at least 15% of the kinetic energy are: O4 (57%) and O1 (23%) in the A1 line at 542 cm⁻¹; Li (35%) and O2 (26%) in the A1 line at 425 cm⁻¹; O3 (28%), O4 (26%) and Si (20%) in the A1 line at 488 cm⁻¹. An element's sites are numbered in the structure's order.", "Polar modes are given at their transverse frequencies, with only the Raman area that is scattered within about 15 cm⁻¹ of those. Their longitudinal and oblique waves scatter at other frequencies, up to 1062 cm⁻¹, and are left out of the lines, the total and the shares.", "The remaining notes are on the crystal's structure and ground state.", "The crystal lies 25 meV per atom above another structure of this formula, a measured one (COD 8104244) in space group R3."]}, "run_times": {"this_property": ["r²SCAN DFPT Γ-point phonons, permittivity and Born charges with their ground state (28 atoms, 36 k-points, further k-points of its own for the field's response): 54 s on 16 vCPUs (AMD EPYC).", "r²SCAN DFPT Raman tensors and χ⁽²⁾ with their ground state (28 atoms, 24 k-points, further k-points of its own for the field's response): 51 s on 16 vCPUs (AMD EPYC).", "Together these used 28 vCPU-minutes."]}}